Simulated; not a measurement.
{"formula": "Fe2RhPt3", "space_group": "Cmmm", "property": "magnetic ground state among collinear orders", "method": {"name": "r²SCAN", "program": "dft", "known_error": "On metals of V to Ni other than oxides and halides in our tests, it told rightly whether a magnet has a net moment or is an antiferromagnet in 82 of 96, made strong magnets' net moments 14% too large on average, and gave moments to 13 of 22 that have no magnetic order. Its competing phases and elements may have used any of our builds. Put on one zero, their energies agreed within 0.13 meV per atom in nine of ten, but about one magnetic run in fifty ended in another state."}, "notes": ["The moments are spins alone, and a site's is that within a sphere whose radius is about 0.4 of its atom's shortest bond.", "A label such as Pt1 counts that element's sites, in the structure's order.", "The values with spin–orbit coupling rest on a further run, with no atom moved and the spins started along c. All the others leave it out.", "Moments that are too large can reverse the polarisation's sign, as they do in iron.", "r²SCAN puts the magnetic metals Cr, Fe and Co too low in energy beside many of their compounds, so one that has been made can seem unstable, most of all where that element is among its competing phases.", "In our tests r²SCAN made most magnetic metals' net moments too large, a few by over half. A weak moment can be several times too large, and even a large one may not be real.", "The magnetic orders were compared without spin–orbit coupling, which is strong on Rh, and can change which is lowest."], "caution": "Some of these results are doubtful; see the notes after them.", "values": {"magnetic_order": "ferromagnetic", "kind_of_order_is_decided_in_this_method": true, "net_moment_μB_per_formula_unit": 8.5, "magnetisation_T": 1.16, "site_moments_μB": {"Fe": 3.41, "Rh": 0.78, "Pt1": 0.4, "Pt2": 0.41}, "spin_polarisation_at_fermi_level_percent": -46, "with_spin_orbit": {"sizes_of_spin_moments_μB": {"Fe": 3.41, "Rh": 0.78, "Pt": 0.41}, "net_spin_moment_μB_per_formula_unit": 8.53}, "without_it_on_the_same_k_points": {"sizes_of_spin_moments_μB": {"Fe": 3.42, "Rh": 0.8, "Pt": 0.42}, "net_spin_moment_μB_per_formula_unit": 8.61}, "list_of_orders": [{"order": "parallel spins", "energy_meV_per_magnetic_atom": 0}, {"order": "spins opposed in all of the Fe–Fe pairs at 2.78 Å, all at 3.78 Å and half at 3.84 Å", "energy_meV_per_magnetic_atom": 25}, {"order": "spins opposed in none of the Fe–Fe pairs at 2.78 Å, all at 3.78 Å and none at 3.84 Å", "energy_meV_per_magnetic_atom": 35}, {"order": "spins opposed in half of the Fe–Fe pairs at 2.78 Å, none at 3.78 Å and half at 3.84 Å", "energy_meV_per_magnetic_atom": 44}]}, "structure": {"cell": {"a": 3.847, "b": 11.552, "c": 3.838}, "sites": [["Fe", "4i", 0, 0.3365, 0], ["Rh", "2a", 0, 0, 0], ["Pt", "2c", 0.5, 0, 0.5], ["Pt", "4j", 0, 0.1683, 0.5]], "relaxed_in": "r²SCAN", "starting_structure": "a calculated one from the Alexandria database"}, "ground_state": {"method": "r²SCAN", "program": "dft", "energy_above_hull_meV_per_atom": 11}, "notes_on_the_results": {"notes": ["By their coarse meshes of k-points, the list's energies can be several meV off.", "The polarisation is averaged over about 0.1 eV, and is negative since it favours the minority spin.", "This is the lowest state found from 14 collinear starts. The list's distances and energies, per Fe, are from rougher runs with fewer k-points, on the structure relaxed from parallel spins. With the two compared states relaxed and with the full k-points, the best other state lies 19.0 meV per Fe higher. The list leaves out further states, from +53 up."]}}